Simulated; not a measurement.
{"formula": "SrRhGa", "space_group": "Pnma", "property": "plasma frequency and Fermi velocity", "method": {"name": "r²SCAN", "program": "The DFT code and BoltzTraP2 26.3.1", "known_error": "In our tests on 28 metals, its plasma frequencies missed the measured ones by 13% in the median and were mostly too high, most of all in the magnets Fe and FeSn, at 1.7 and 2.6 times the measured."}, "notes": ["BoltzTraP2 interpolated the bands from 959 irreducible k-points. The sums over the Fermi surface are at 300 K, without spin–orbit coupling. The plasma frequency is Drude's, unscreened. All electrons are taken to have one mean free path λ, which isn't calculated. Correlations that make electrons heavier are left out."], "values": {"plasma_frequency_eV": 3.24, "rms_fermi_velocity_1e5_m_per_s": 4.54, "resistivity_times_mean_free_path_1e-16_ohm_m2": 22.6, "lowest_plasma_frequency_eV": 2.03, "highest_plasma_frequency_eV": 3.8, "resistivity_times_mean_free_path_along_best_axis_1e-16_ohm_m2": 16.7, "resistivity_times_mean_free_path_along_worst_axis_1e-16_ohm_m2": 49.4}, "structure": {"cell": {"a": 7.64, "b": 4.559, "c": 7.304}, "sites": [["Sr", "4c", 0.0175, 0.25, 0.1852], ["Rh", "4c", 0.3446, 0.25, 0.922], ["Ga", "4c", 0.179, 0.25, 0.5996]], "relaxed_in": "r²SCAN", "starting_structure": "a calculated one from the Alexandria database"}, "ground_state": {"method": "r²SCAN", "program": "dft", "energy_above_hull_meV_per_atom": 101, "magnetic_order": "none"}, "notes_on_the_results": {"notes": ["The plasma frequency is 3.80 eV along c, 3.60 along b and 2.03 along a, with a root mean square of 3.24. On their own k-mesh, these sums have 0.41 states per eV and atom at the Fermi level.", "The resistivity times λ is 16.7 × 10⁻¹⁶ Ω m² along c, 19.1 along b and 49.4 along a, with a harmonic mean of 22.6.", "The remaining notes are on the crystal's structure and ground state.", "The crystal lies 101 meV per atom above another structure of this formula, one from OQMD in space group P4/nmm."]}, "run_times": {"this_property": ["r²SCAN single point with band energies, 7 runs (12 atoms, 200 k-points): from 19 s (bands at 156 k-points) to 90 s (bands at 375 k-points) on 16 vCPUs (Intel Xeon), summing to 4.1 min.", "BoltzTraP2, band interpolation and Boltzmann transport, 4 runs (12 atoms, 8 bands): from 3 s (63 irreducible k-points) to 9 s (959 irreducible k-points) on 4 vCPUs (Intel Xeon), summing to 19 s.", "Together these used 67 vCPU-minutes."]}}